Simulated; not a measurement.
{"formula": "EuZr4(PO4)6", "space_group": "R-3", "property": "relaxed structure and formation energy", "method": {"name": "r²SCAN", "program": "dft", "known_error": "On oxides and halides in our tests, it missed measured formation enthalpies by 0.07 eV per atom and volumes by 1% on average. Its competing phases and elements may have used any of our builds. Put on one zero, their energies agreed within 0.13 meV per atom in nine of ten, but about one magnetic run in fifty ended in another state."}, "notes": ["A learned potential took the relaxation's first steps, and DFT finished it. No distortion of lower symmetry was looked for, except any that an order of spins or orbitals brings, so the crystal may be unstable against one.", "The hull is built from a list of measured and predicted phases of these elements, in the same method. Most of those were relaxed by a learned potential and then loosely by DFT, which in a few left the potential's cell as it was.", "In our tests the cohesive energies of 22 transition metals missed by 0.4 eV per atom on average, and a compound carries its elements' errors in proportion.", "A label such as Zr1 counts that element's sites, in the structure's order.", "Our list of phases has no other structure of this formula, so none was compared.", "r²SCAN can make the volume of a compound of divalent Eu 5% too small.", "r²SCAN can choose the wrong magnetic order, or give one to a crystal that really has none."], "caution": "Some of these results are doubtful; see the notes after them.", "values": {"formation_energy_eV_per_atom": -3.018, "energy_above_hull_meV_per_atom": 0, "cohesive_energy_eV_per_atom": 6.26, "band_gap_eV": 1.06, "gap_is_direct": true, "least_direct_gap_eV": 1.06, "density_g_per_cm3": 3.49, "volume_Å3_per_atom": 14.76, "magnetic_order": "ferromagnetic", "kind_of_order_is_decided_in_this_method": false, "net_moment_μB_per_formula_unit": 7.0, "dimensions_of_bonding": 3, "is_polar": false, "nearest_neighbours_Å": {"P–O": 1.52, "Zr–O": 2.03, "Eu–O": 2.6}, "neighbours": {"Eu": "12 O (6 at 2.60 and 6 at 3.49 Å) and 2 Zr at 3.50 Å", "Zr1 and Zr2": "6 O at 2.03 to 2.14 Å [ZrO₆ octahedron, angles 80 to 94°]", "P": "4 O (1 at 1.52, 2 at 1.53 and 1 at 1.55 Å)", "O1 and O3": "1 P at 1.52 to 1.53 Å and 1 Zr at 2.03 to 2.05 Å (P–O–Zr 152 to 155°)", "O2": "1 P at 1.55 Å, 1 Zr at 2.14 Å (P–O–Zr 141°) and 1 Eu at 2.60 Å", "O4": "1 P at 1.53 Å, 1 Zr at 2.11 Å (P–O–Zr 146°) and 1 Eu at 3.49 Å"}, "shortest_distances_of_other_pairs_Å": {"Eu–P": 3.63}, "lowest_mixture_of_other_formulas": [{"formula": "Zr2O(PO4)2", "space_group": "Cmce", "share_of_atoms": 0.52, "formation_energy_eV_per_atom": -3.089, "structure_is_from": "the Materials Project"}, {"formula": "ZrP2O7", "space_group": "P2_1/c", "share_of_atoms": 0.248, "formation_energy_eV_per_atom": -2.859, "structure_is_by_analogy": true}, {"formula": "Eu3Zr(PO4)4", "space_group": "Cm", "share_of_atoms": 0.229, "formation_energy_eV_per_atom": -3.043, "structure_is_by_analogy": true}, {"formula": "P", "share_of_atoms": 0.004}], "energy_above_that_mixture_meV_per_atom": -8}, "structure": {"cell": {"a": 8.743, "c": 23.416}, "sites": [["Eu", "3a", 0, 0, 0], ["Zr", "6c", 0, 0, 0.1493], ["Zr", "6c", 0, 0, 0.3561], ["P", "18f", 0.0082, 0.2904, 0.7476], ["O", "18f", 0.0029, 0.8083, 0.1971], ["O", "18f", -0.0027, 0.8175, 0.9122], ["O", "18f", 0.0573, 0.2203, 0.4031], ["O", "18f", 0.065, 0.2186, 0.6973]], "relaxed_in": "r²SCAN", "before_relaxation": {"source": "a guess, made by putting other elements into another crystal's structure, and relaxing or resizing it with learned potentials", "space_group": "R-3", "cell": {"a": 8.793, "c": 23.388}, "sites": [["Eu", "3a", 0, 0, 0], ["Zr", "6c", 0, 0, 0.15], ["Zr", "6c", 0, 0, 0.3571], ["P", "18f", 0.0089, 0.2905, 0.7475], ["O", "18f", 0.007, 0.8115, 0.1978], ["O", "18f", 0.0098, 0.8253, 0.9121], ["O", "18f", 0.0456, 0.2158, 0.404], ["O", "18f", 0.0575, 0.2149, 0.6965]]}}, "notes_on_the_results": {"notes": ["Through its 12 O, Eu shares faces with 2 Zr, edges with 6 P, and corners with 6 Zr. Through its 6 O, Zr1 shares a face with 1 Eu, and corners with 6 P. Through its 6 O, Zr2 shares corners with 3 Eu and 6 P. Through its 4 O, P shares an edge with 1 Eu, and corners with 4 Zr.", "The formation energy is relative to distorted bcc Eu (antiferromagnetic in r²SCAN), ω-Zr (lower in r²SCAN than its usual form), black P (measured enthalpies usually start from red P or else from white P, which lies higher) and O₂ molecules.", "The relaxed crystal is itself among the listed phases, one built by analogy with a form of SrZr₄P₆O₂₄.", "The magnetic order is undecided, since the lowest states are too close to rank with confidence. The spins lie 8.7 Å or more apart and hardly couple, so they would be paramagnetic at all but the lowest temperatures.", "The band gap is direct, at a point near k = (0, 0, 1). Both edges of the gap belong to the majority spin. The valence bands are as high at the zone-boundary point k = (0, 0.5, 1), to within 0.01 eV. r²SCAN puts europium's filled 4f states too high, so the real gap may be much wider than r²SCAN's. Here k is in the reciprocal axes of the conventional cell."]}, "run_times": {"relaxation_and_ground_state": ["The learned potential PET-OMat, first guess at the structure, which DFT may not use (35 atoms): 13 s on 4 vCPUs (AMD EPYC).", "r²SCAN single point, 8 runs (spin-polarised): from 8 s (35 atoms, 32 k-points, light settings) to 2.9 min (70 atoms, 64 k-points) on 16 vCPUs, summing to 5.7 min.", "r²SCAN single point (35 atoms, 16 k-points, spin-polarised, light settings): 29 s on 4 vCPUs (Intel Xeon).", "r²SCAN relaxation (35 atoms, 50 k-points, spin-polarised, 7 steps): 37 s on 16 vCPUs (Intel Xeon).", "r²SCAN single point with band energies, 2 runs (35 atoms, 128 k-points, spin-polarised): 54 s (bands at 39 k-points) and 68 s (bands at 35 k-points) on 16 vCPUs (Intel Xeon).", "Together these used 2.3 vCPU-hours."]}}